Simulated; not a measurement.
{"formula": "SrCu(SeO3)2", "space_group": "C2/c", "property": "surface energy and band edges", "of": {"face": "(2 0 -1)", "terminations": ["O, with half a plane of Cu at 0.36 Å, O at 0.49 Å and Se at 0.81 Å beneath it as cut", "O, with half a plane of Cu at 0.36 Å, O at 0.49 Å and Se at 0.81 Å beneath it as cut"]}, "method": {"name": "r²SCAN on a slab", "program": "dft"}, "notes": ["The cut isn't flat, but goes round some atoms.", "The slab's two sides end in the same planes, but their atoms may lie differently, so its energy and stress are their means, and any pair of numbers has one for each.", "The slab is bare and stoichiometric. A learned potential (PET-OMat) chose its cut and starting positions, from which r²SCAN relaxed it, with its middle held.", "The remaining notes are on the crystal's structure and ground state.", "r²SCAN can choose the wrong magnetic order, or give one to a crystal that really has none."], "caution": "Some of these results are doubtful; see the notes after them.", "values": {"mean_surface_energy_J_per_m2": null, "ionisation_energy_eV": null, "electron_affinity_eV": null}, "structure": {"cell": {"a": 8.007, "b": 5.135, "c": 14.915, "beta": 90.34}, "sites": [["Sr", "4e", 0, 0.0541, 0.25], ["Cu", "4a", 0, 0, 0], ["Se", "8f", 0.146, 0.4968, 0.4071], ["O", "8f", 0.0251, 0.293, 0.0823], ["O", "8f", 0.0495, 0.2058, 0.8957], ["O", "8f", 0.1971, 0.4381, 0.3006]], "relaxed_in": "r²SCAN", "starting_structure": "a measured one from the Crystallography Open Database", "slab": {"atoms": 200, "thickness_A": 19.4, "surface_cell": {"a": 10.27, "b": 15.63, "gamma": 99.5}}}, "ground_state": {"method": "r²SCAN", "program": "dft", "energy_above_hull_meV_per_atom": 0, "magnetic_order": "antiferromagnetic"}, "notes_on_the_results": {"notes": ["The slab, or the cell that it's set against, may not have kept the crystal's state of spins and orbitals, since the slab has under a quarter of that cell's gap. So its figures are unreliable, and none is given as a value.", "The cut breaks 5.1 Sr–O (2.61 Å) and 2.5 Cu–O (1.92 to 1.95 Å) bonds per nm², for the two new faces together.", "The remaining notes are on the crystal's structure and ground state.", "Without a U, the gap in r²SCAN of a compound with moments on an open d shell can be several times too narrow."], "on_the_method": {"known_error": "None applies, since it gives no value."}}, "run_times": {"this_property": ["The learned potential PET-OMat, first guess at the structure, which DFT may not use (40 atoms): 13 s on 4 vCPUs (Intel Xeon).", "The learned potential PET-OMat, screening and relaxations of candidate slabs, 6 runs: from 8 s (at most 96 atoms) to 9.6 min (at most 200 atoms, 9 faces) on 16 vCPUs, summing to 25 min.", "r²SCAN relaxation in a fixed cell, 5 runs (4 k-points, spin-polarised, cell with vacuum): from 3.7 min (120 atoms, 5 steps) to 16 min (120 atoms, 19 steps) on 16 vCPUs (AMD EPYC), summing to 44 min.", "r²SCAN relaxation in a fixed cell (200 atoms, 6 k-points, spin-polarised, cell with vacuum, 9 steps): 17 min on 32 vCPUs (AMD EPYC).", "r²SCAN single point, 12 runs (spin-polarised): from 20 s (40 atoms, 24 k-points) to 11 min (200 atoms, 4 k-points, cell with vacuum) on 16 vCPUs, summing to 40 min.", "r²SCAN single point (200 atoms, 6 k-points, spin-polarised, cell with vacuum): 8.3 min on 32 vCPUs (AMD EPYC).", "r²SCAN single point with band energies, 3 runs (spin-polarised): from 18 s (40 atoms, 18 k-points, bands at 1 k-point) to 18 min (200 atoms, 4 k-points, bands at 14 k-points, cell with vacuum) on 16 vCPUs (AMD EPYC), summing to 28 min.", "r²SCAN single point with band energies (200 atoms, 6 k-points, bands at 14 k-points, spin-polarised, cell with vacuum): 19 min on 32 vCPUs (AMD EPYC).", "HSE06 single point with band energies (40 atoms, 18 k-points, bands at 2 k-points, spin-polarised): 1.7 min on 32 vCPUs (AMD EPYC).", "HSE06 single point, 2 runs (120 atoms, 2 k-points, spin-polarised, cell with vacuum): 1.9 to 3.9 h each on 32 vCPUs.", "HSE06 single point, out of memory (120 atoms, 4 k-points, spin-polarised, cell with vacuum): 31 s on 16 vCPUs (AMD EPYC).", "Together these used 249 vCPU-hours.", "These runs were for 3 cuts of its faces together."]}}